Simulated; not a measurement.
{"formula": "K2NbI8", "space_group": "C2/m", "property": "Bader charges", "method": {"name": "r²SCAN+rVV10, with Bader's analysis of the density", "program": "our DFT code", "known_error": "In our tests on over 100 crystals, our DFT code's and VASP's mean charges of an element differed by 0.01 e in the median, and by about 0.3 e at most, in perchlorates, where our DFT code's match a calculation with all the electrons."}, "notes": ["Sites are numbered by element in the order of the structure's list, and are given only where an element's atoms differ by 0.05 e or more.", "A Bader charge is not an oxidation state: in a salt it's usually smaller, and in an alloy it also counts how the atoms share the space.", "Our own script averages the atoms' charges, and gives any maximum of the density on a bond between two like atoms of a non-metal or metalloid to those atoms.", "Electrons between the atoms, as in an electride, count as an atom's unless the density has a maximum there.", "The values leave out spin–orbit coupling.", "The remaining notes are on the crystal's structure and ground state.", "Without a U, r²SCAN+rVV10 can turn an insulating oxide or halide with moments into a metal.", "r²SCAN+rVV10 can give a metal moments that are too large, or that the real one lacks, and can choose the wrong order."], "caution": "The crystal's structure or ground state is in some doubt; see the notes after the results.", "structure": {"cell": {"a": 14.244, "b": 11.615, "c": 6.454, "beta": 105.47}, "sites": [["K", "4i", 0.2834, 0, 0.9062], ["Nb", "2a", 0, 0, 0], ["I", "4i", 0.1719, 0, 0.3361], ["I", "4i", 0.4926, 0, 0.7404], ["I", "8j", 0.0776, 0.1702, 0.7964]], "relaxed_in": "r²SCAN+rVV10", "starting_structure": "a calculated one from the Alexandria database"}, "values": {"mean_charges_e": {"K": 0.84, "Nb": 1.78, "I": -0.43}, "charges_of_unlike_sites_e": {"I1": -0.51, "I2": -0.33, "I3": -0.45}, "mean_basin_volumes_Å3": {"K": 23.0, "Nb": 14.4, "I": 49.9}}, "ground_state": {"method": "r²SCAN+rVV10", "program": "our DFT code", "energy_above_hull_meV_per_atom": 111, "magnetic_order": "ferromagnetic", "kind_of_order_is_decided_in_this_method": false}, "notes_on_the_results": {"notes": ["The basins leave out 11% of the cell, where the density is under 0.001 electrons per bohr³.", "The remaining notes are on the crystal's structure and ground state.", "The magnetic order is undecided, since the lowest states are too close to rank with confidence."]}, "run_times": {"this_property": ["Our DFT code, r²SCAN+rVV10 single point with Bader charges (11 atoms, 216 k-points, spin-polarised): 2.6 min on 16 vCPUs (Intel Xeon)."]}}